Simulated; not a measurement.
{"formula": "Cd2(PO4)F", "space_group": "C2/c", "property": "effective masses", "method": {"name": "r²SCAN without spin–orbit coupling or phonons, as the bare bands' conductivity masses, averaged over each edge's carriers at 300 K", "program": "The DFT code and BoltzTraP2 26.3.1", "known_error": "We have no test on bands as narrow as its holes', whose masses depend strongly on the functional, and whose real carriers often hop as small polarons, while in our tests the electrons' masses of 12 semiconductors were 8% off HSE06's."}, "notes": ["A carrier's mass is the harmonic mean over directions.", "The distance to the next band is the least at one k-point, among the states within 0.1 eV of the edge.", "Coordinates of k are in the reciprocal axes of the conventional cell.", "The remaining notes are on the crystal's structure and ground state.", "The gap in r²SCAN is typically 20 to 30% too narrow, by our tests."], "values": {"electron_mass_mₑ": 0.42, "electron_masses_by_direction_mₑ": {"along b": 0.4, "at 2° from the normal to the ab plane": 0.42, "at 2° from a": 0.43}, "electron_density_of_states_mass_mₑ": 0.41, "effective_density_of_conduction_states_at_300_K_per_cm3": 6.6e+18, "conduction_bottom_at": "Γ", "distance_to_the_next_conduction_band_eV": 2.05, "hole_mass_mₑ": 3.4, "hole_masses_by_direction_mₑ": {"along b": 2.0, "at 7° from c": 3.9, "at 7° from the normal to the bc plane": 7.9}, "hole_density_of_states_mass_mₑ": 4.6, "effective_density_of_valence_states_at_300_K_per_cm3": 2.5e+20, "valence_top_at": "zone-boundary point k = (0.5, 0.5, 0)", "distance_to_the_next_valence_band_eV": 0.01}, "structure": {"cell": {"a": 13.945, "b": 6.715, "c": 10.575, "beta": 121.41}, "sites": [["Cd", "8f", 0.0516, 0.2402, 0.4847], ["Cd", "8f", 0.1578, 0.4005, 0.8462], ["P", "8f", 0.1761, 0.0881, 0.3056], ["O", "8f", 0.0889, 0.0293, 0.1447], ["O", "8f", 0.1317, 0.2723, 0.3472], ["O", "8f", 0.1913, 0.0811, 0.9133], ["O", "8f", 0.2113, 0.362, 0.6814], ["F", "8f", 0.0137, 0.4173, 0.8911]], "relaxed_in": "r²SCAN", "starting_structure": "a calculated one from the Materials Project"}, "ground_state": {"method": "r²SCAN", "program": "dft", "energy_above_hull_meV_per_atom": 0, "magnetic_order": "none"}, "run_times": {"this_property": ["r²SCAN single point with band energies, 6 runs (32 atoms, 30 k-points): from 9 s (bands at 14 k-points) to 75 s (bands at 320 k-points) on 16 vCPUs (AMD EPYC), summing to 4.4 min.", "BoltzTraP2, band interpolation and Boltzmann transport (32 atoms, 7 bands, 428 irreducible k-points): 15 s on 4 vCPUs (Intel Xeon).", "Together these used 71 vCPU-minutes."]}}